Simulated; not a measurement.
{"formula": "Hf4C2BiSb", "space_group": "P-6m2", "property": "Mössbauer parameters", "of": {"nucleus": "121Sb"}, "method": {"name": "r²SCAN", "program": "dft", "known_error": "In our tests its isomer shifts missed 16 measured ones by 0.5 mm/s on average, and its quadrupole couplings missed 83 measured ones of various elements, three of them Sb's, by 10% in the median."}, "notes": ["The parameters are for atoms at rest. Velocities are for the γ ray of 37.13 keV. The coupling is eQVzz, for the ground level's tabulated quadrupole moment Q of −543 mb (Stone, IAEA, INDC(NDS)-0833, 2021).", "The isomer shift is against InSb, from the density at the nucleus by a straight line that is fitted to the measured shifts of 16 sites. In our tests that line put InSb itself at +0.47 mm/s, and not at zero. How well it ranks similar crystals hasn't been tested.", "Spin–orbit coupling is left out, which can move the gradients at and beside Hf, Bi and Sb. In our tests it moved some heavy elements' by next to nothing, and Bi's in Bi₂Se₃ by over half."], "structure": {"cell": {"a": 3.434, "c": 13.897}, "sites": [["Hf", "2g", 0, 0, 0.3408], ["Hf", "2h", "1/3", "2/3", 0.1711], ["C", "2i", "2/3", "1/3", 0.2547], ["Bi", "1a", 0, 0, 0], ["Sb", "1d", "1/3", "2/3", 0.5]], "relaxed_in": "r²SCAN", "starting_structure": "a calculated one from the Open Quantum Materials Database"}, "values": {"sites": {"Sb": {"isomer_shift_mm_per_s": 0.68, "quadrupole_coupling_mm_per_s": 6.31, "Vzz_1e21_V_per_m2": -14.4, "asymmetry": 0, "Vzz_axis": "along c"}}}, "ground_state": {"method": "r²SCAN", "program": "dft", "energy_above_hull_meV_per_atom": 45, "magnetic_order": "none"}, "notes_on_the_results": {"notes": ["By Löwdin's projections, Sb's valence shell holds 1.53 s and 3.60 p electrons, of which the p orbital along the axis of Vzz holds 1.31 electrons, and the two across it 1.14 each on average. These counts move charge from anions to cations, so they compare only between sites with like neighbours, and to about 0.03 electron. In our tests an imbalance of under 0.2 electron followed the gradient poorly. In a few test crystals an s electron was worth about −19 mm/s of shift, and a p electron +1."]}, "run_times": {"this_property": ["r²SCAN single point with electric field gradients (8 atoms, 3,456 k-points): 27 s on 16 vCPUs (AMD EPYC).", "r²SCAN single point with electric field gradients (8 atoms, 1,805 k-points): 47 s on 4 vCPUs (AMD EPYC).", "r²SCAN single point (8 atoms, 784 k-points): 34 s on 4 vCPUs (AMD EPYC).", "Together these used 13 vCPU-minutes."]}}